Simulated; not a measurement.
{"material": "amorphous Zr₀.₆La₀.₄O₁.₈ on Ga₂AsSb", "family": "amorphous insulators on silicon, germanium and other cubic channels", "design": {"channel": "Ga2AsSb", "host": "Zr", "guest": "La", "share": 0.4, "nitrogen": 0}, "what": "one cell of amorphous Zr₀.₆La₀.₄O₁.₈", "formula": "La14Zr21O63", "method": "Quenched from the melt with the learned potential PET-MAD, which also gave the vibrations, and relaxed with its cell in r²SCAN (our DFT code). The gap with vibrations is from one snapshot, so its difference from the gap at rest is noisy. A gap is at Γ. It passes over one filled level for every 20 anions, and up to as many empty ones that are spread over fewer than ten atoms. The optical permittivity is from r²SCAN in VASP.", "check_against_measurements": {"summary": "This method failed its check, against internal photoemission from one group on 12 channels and photoemission from seven groups on silicon. Between channels, a change in the insulator's conduction edge over the channel's valence edge was 0.68 eV off (root mean square), where 0.5 was allowed and predicting no change gives 0.70. A change of insulator was 0.69 eV off for electrons, against 0.64, and 0.87 for holes, against 0.92. Without silica, both were about twice as far off as predicting no change. Against internal photoemission, the conduction edges of insulators other than silica lay 0.5 eV too low on silicon, on average, and 0.5 eV too high on germanium. Barriers for holes were 0.7 eV too high on average, and Al₂O₃'s and HfO₂'s on silicon 0.9 to 2.3 eV too high. Nine of the alloy channels weren't compared, SiGe among them. The channel's gap, which the barrier for electrons subtracts, is unchecked, as are the density, the permittivity and the bonds.", "properties": {}}, "caveats": ["By our own rule, a cell is partly crystallised if its cations' strongest Bragg peak is over half a perfect crystal's. Glassy ones have 0.15 to 0.4 of it, and some lie between.", "The hybrid's gaps of these glasses can miss those of real films by about 2 eV either way. Silica's is 9.9 eV against a measured 8.9 (Afanas'ev and Stesmans, 2000)."], "quench_ps": 13.8, "partly_crystallised": false, "density_g_cm3": 5.706, "optical_permittivity_zz": 4.449, "gap_ev": {"r2scan": 4.311, "hse06": 5.396, "dielectric_dependent_pbe0": 5.923, "dielectric_dependent_pbe0_with_vibrations": 5.569}, "cations": {"La": {"anions_around": 7.5, "median_bond_angstrom": 2.503}, "Zr": {"anions_around": 6.095, "median_bond_angstrom": 2.111}}, "largest_force_left_ev_angstrom": 0.051, "structure_from_learned_potential": {"lattice_angstrom": [[11.212, 0.0, 0.0], [0.0, 11.212, 0.0], [0.0, 0.0, 11.212]], "sites_fractional": [["O", 0.1414, 0.3528, 0.9054], ["La", 0.7756, 0.8565, 0.7639], ["Zr", 0.6416, 0.0861, 0.0994], ["La", 0.8335, 0.4694, 0.6904], ["O", 0.0837, 0.6676, 0.0463], ["O", 0.926, 0.4929, 0.0153], ["O", 0.0047, 0.9194, 0.202], ["La", 0.22, 0.9161, 0.7644], ["La", 0.3421, 0.1649, 0.5945], ["Zr", 0.5858, 0.6092, 0.8636], ["O", 0.4588, 0.835, 0.2129], ["O", 0.8255, 0.3425, 0.8723], ["Zr", 0.8579, 0.4759, 0.3676], ["Zr", 0.4221, 0.4955, 0.1112], ["O", 0.5357, 0.2537, 0.6085], ["O", 0.2086, 0.7118, 0.8033], ["O", 0.8267, 0.1004, 0.1661], ["O", 0.8546, 0.7905, 0.3283], ["Zr", 0.5242, 0.955, 0.3356], ["O", 0.3261, 0.3158, 0.4371], ["Zr", 0.7538, 0.7342, 0.4774], ["La", 0.6459, 0.723, 0.1472], ["O", 0.8551, 0.7282, 0.0891], ["O", 0.4282, 0.8532, 0.6988], ["O", 0.8785, 0.593, 0.5108], ["Zr", 0.9518, 0.2295, 0.2446], ["O", 0.64, 0.514, 0.0316], ["O", 0.6677, 0.2472, 0.0256], ["O", 0.1194, 0.9281, 0.5767], ["Zr", 0.2605, 0.7112, 0.9763], ["O", 0.2436, 0.79, 0.1603], ["O", 0.2797, 0.5477, 0.217], ["Zr", 0.575, 0.4828, 0.3651], ["O", 0.4795, 0.5361, 0.5074], ["O", 0.1139, 0.758, 0.3611], ["O", 0.1207, 0.1151, 0.8357], ["La", 0.3618, 0.2222, 0.2509], ["O", 0.9459, 0.8349, 0.8729], ["O", 0.1475, 0.5069, 0.5428], ["O", 0.3431, 0.7517, 0.4635], ["O", 0.4761, 0.0509, 0.4849], ["Zr", 0.1494, 0.3563, 0.4448], ["O", 0.6685, 0.01, 0.9324], ["O", 0.2705, 0.5333, 0.9719], ["O", 0.463, 0.0553, 0.0261], ["La", 0.2967, 0.2085, 0.9239], ["O", 0.3832, 0.0711, 0.7865], ["O", 0.6059, 0.7881, 0.8706], ["La", 0.9663, 0.1328, 0.6016], ["O", 0.9935, 0.5882, 0.7622], ["O", 0.5491, 0.117, 0.2515], ["Zr", 0.0019, 0.7288, 0.2072], ["O", 0.584, 0.8025, 0.4389], ["O", 0.4921, 0.6119, 0.2516], ["O", 0.3822, 0.8542, 0.9468], ["O", 0.6329, 0.0141, 0.6986], ["O", 0.4494, 0.5955, 0.7338], ["O", 0.3336, 0.0046, 0.2925], ["La", 0.1452, 0.9625, 0.3724], ["O", 0.7145, 0.5977, 0.3216], ["O", 0.7146, 0.0117, 0.4204], ["O", 0.5098, 0.381, 0.2368], ["O", 0.2269, 0.102, 0.0958], ["O", 0.8243, 0.3605, 0.2182], ["Zr", 0.934, 0.6586, 0.9293], ["Zr", 0.64, 0.1104, 0.5502], ["Zr", 0.3205, 0.9515, 0.1005], ["Zr", 0.488, 0.4261, 0.6537], ["O", 0.1456, 0.1977, 0.5281], ["La", 0.0578, 0.7071, 0.5552], ["Zr", 0.7761, 0.3982, 0.0424], ["O", 0.9892, 0.5575, 0.2692], ["La", 0.6907, 0.1963, 0.8184], ["O", 0.1299, 0.2953, 0.2666], ["La", 0.0039, 0.9997, 0.999], ["O", 0.7717, 0.6253, 0.8468], ["La", 0.1882, 0.4972, 0.7619], ["O", 0.777, 0.2063, 0.6151], ["O", 0.8672, 0.8299, 0.5762], ["Zr", 0.5052, 0.9458, 0.856], ["O", 0.886, 0.1066, 0.8215], ["O", 0.6228, 0.4383, 0.7684], ["O", 0.6751, 0.9249, 0.2016], ["O", 0.3394, 0.338, 0.0807], ["O", 0.6589, 0.6941, 0.6313], ["O", 0.1748, 0.9001, 0.9739], ["Zr", 0.8375, 0.9673, 0.2908], ["O", 0.3431, 0.3475, 0.7232], ["O", 0.9858, 0.2426, 0.0634], ["O", 0.7072, 0.41, 0.4598], ["Zr", 0.4774, 0.7273, 0.5879], ["Zr", 0.3364, 0.7069, 0.2909], ["La", 0.1186, 0.4464, 0.0997], ["O", 0.9596, 0.0873, 0.3693], ["O", 0.4619, 0.6428, 0.0049], ["O", 0.9585, 0.3327, 0.4167], ["O", 0.9966, 0.3255, 0.7007], ["Zr", 0.9936, 0.2565, 0.8675]]}, "structure_after_r2scan": {"lattice_angstrom": [[11.306, 0.16, -0.034], [0.16, 11.349, -0.031], [-0.034, -0.031, 11.044]], "sites_fractional": [["O", 0.1404, 0.3515, 0.9061], ["La", 0.769, 0.8526, 0.7669], ["Zr", 0.6418, 0.0932, 0.0985], ["La", 0.8343, 0.4661, 0.6854], ["O", 0.0842, 0.6697, 0.0498], ["O", 0.926, 0.4933, 0.0157], ["O", 0.9981, 0.9164, 0.1989], ["La", 0.2256, 0.9163, 0.7656], ["La", 0.3473, 0.1693, 0.598], ["Zr", 0.5865, 0.6112, 0.8613], ["O", 0.4632, 0.836, 0.2046], ["O", 0.828, 0.3429, 0.8702], ["Zr", 0.8628, 0.4813, 0.3681], ["Zr", 0.426, 0.4937, 0.1076], ["O", 0.5426, 0.2533, 0.6082], ["O", 0.2086, 0.7117, 0.803], ["O", 0.8225, 0.1059, 0.1696], ["O", 0.8388, 0.7911, 0.3176], ["Zr", 0.5251, 0.9572, 0.3304], ["O", 0.3223, 0.3182, 0.4413], ["Zr", 0.7501, 0.7383, 0.4744], ["La", 0.6542, 0.7264, 0.1468], ["O", 0.8548, 0.7288, 0.084], ["O", 0.4288, 0.8522, 0.6992], ["O", 0.8771, 0.5996, 0.5121], ["Zr", 0.9515, 0.2311, 0.2477], ["O", 0.6441, 0.5173, 0.0284], ["O", 0.6685, 0.2519, 0.0227], ["O", 0.1145, 0.9285, 0.5822], ["Zr", 0.2595, 0.7106, 0.9776], ["O", 0.2435, 0.7972, 0.1751], ["O", 0.2889, 0.5573, 0.2113], ["Zr", 0.5837, 0.4832, 0.3623], ["O", 0.4816, 0.5367, 0.5005], ["O", 0.0849, 0.7634, 0.373], ["O", 0.1204, 0.1138, 0.8356], ["La", 0.3614, 0.2236, 0.2552], ["O", 0.9449, 0.8305, 0.8679], ["O", 0.1413, 0.5029, 0.5466], ["O", 0.3353, 0.7542, 0.4616], ["O", 0.4758, 0.0514, 0.4834], ["Zr", 0.1447, 0.352, 0.4516], ["O", 0.6678, 0.0136, 0.932], ["O", 0.2674, 0.5332, 0.9687], ["O", 0.4622, 0.0527, 0.0276], ["La", 0.2945, 0.2062, 0.9279], ["O", 0.3808, 0.0692, 0.788], ["O", 0.6045, 0.7885, 0.8817], ["La", 0.9737, 0.1215, 0.6045], ["O", 0.9957, 0.5833, 0.7622], ["O", 0.5488, 0.1204, 0.2529], ["Zr", 0.9954, 0.7291, 0.2106], ["O", 0.5756, 0.7963, 0.4277], ["O", 0.5035, 0.6094, 0.2434], ["O", 0.3795, 0.8535, 0.9462], ["O", 0.6272, 0.0109, 0.701], ["O", 0.4515, 0.5967, 0.7282], ["O", 0.3372, 0.0052, 0.2926], ["La", 0.1477, 0.9516, 0.3725], ["O", 0.7196, 0.5957, 0.3185], ["O", 0.7094, 0.9973, 0.4206], ["O", 0.5123, 0.3803, 0.2387], ["O", 0.2282, 0.1028, 0.0979], ["O", 0.8227, 0.3633, 0.2215], ["Zr", 0.9348, 0.6556, 0.9273], ["Zr", 0.6391, 0.1026, 0.5501], ["Zr", 0.3194, 0.9504, 0.1014], ["Zr", 0.4926, 0.4262, 0.6497], ["O", 0.1508, 0.1906, 0.5291], ["La", 0.0502, 0.7096, 0.5702], ["Zr", 0.7786, 0.3984, 0.0415], ["O", 0.991, 0.5566, 0.2686], ["La", 0.698, 0.1952, 0.814], ["O", 0.1279, 0.2984, 0.2684], ["La", 0.9986, 0.994, 0.9928], ["O", 0.7734, 0.6282, 0.8428], ["La", 0.1938, 0.4958, 0.7638], ["O", 0.7804, 0.1882, 0.6095], ["O", 0.8602, 0.832, 0.5761], ["Zr", 0.5046, 0.9472, 0.8618], ["O", 0.8893, 0.107, 0.8274], ["O", 0.6258, 0.4411, 0.7659], ["O", 0.6754, 0.9312, 0.1939], ["O", 0.3399, 0.3397, 0.0821], ["O", 0.6546, 0.7033, 0.6304], ["O", 0.1739, 0.897, 0.9764], ["Zr", 0.8363, 0.9699, 0.2894], ["O", 0.3519, 0.3501, 0.726], ["O", 0.981, 0.2452, 0.0652], ["O", 0.7142, 0.4218, 0.4722], ["Zr", 0.4744, 0.7268, 0.5858], ["Zr", 0.3552, 0.7088, 0.2885], ["La", 0.1219, 0.4501, 0.1035], ["O", 0.9601, 0.0847, 0.3703], ["O", 0.4557, 0.6372, 0.9952], ["O", 0.957, 0.3333, 0.4184], ["O", 0.9944, 0.3182, 0.6976], ["Zr", 0.996, 0.2572, 0.8685]]}, "run_times": ["r²SCAN and HSE06 on the channel's crystal in our DFT code (8 atoms): 91 s on 16 vCPUs (AMD EPYC).", "melt, quench and vibrations of the glass with PET-MAD, 6 runs (98 atoms): 708 to 824 s each on 4 vCPUs (Intel Xeon).", "r²SCAN relaxation of the glass in our DFT code, 6 runs (98 atoms): 171 to 575 s each on 16 vCPUs (AMD EPYC, Intel Xeon).", "levels of the glass in our DFT code, once with HSE06 and twice with dielectric-dependent PBE0, 6 runs (98 atoms): 228 to 655 s each on 16 vCPUs (AMD EPYC, Intel Xeon).", "melt and quench of the insulator on the channel with PET-MAD, 10 runs (240 atoms): 626 to 1,362 s each on 16 vCPUs (AMD EPYC, Intel Xeon).", "r²SCAN relaxation of the stack in our DFT code, 10 runs (240 atoms): 309 to 673 s each on 16 vCPUs (AMD EPYC, Intel Xeon)."]}